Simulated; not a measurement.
{"formula": "Ta9NbO25", "space_group": "I-4", "property": "piezoelectric response", "method": {"name": "r²SCAN, from the Berry phases and stresses of strained cells, the Born charges and the vibrations at Γ, at 0 K", "program": "dft", "known_error": "In our tests of r²SCAN on three crystals like wurtzite, d₃₃ was 2 to 20% from the measured one, and a soft crystal's coefficients, or those whose electrons' and atoms' parts largely cancel, can be much further off."}, "notes": ["The coefficients are the independent ones of one domain, in Voigt's notation, with x along a and y in the plane of a and b. e is for a held strain, and d for a free crystal. Both change sign in the inverted crystal.", "The values leave out spin–orbit coupling.", "The remaining notes are on the crystal's structure and ground state.", "In a wide-gap oxide of Ti, V, Nb, Ta, Mo or W, the gap in r²SCAN is typically 0 to 15% below the measured edge of absorption, by our tests."], "structure": {"cell": {"a": 15.835, "c": 3.821}, "sites": [["Ta", "2a", 0, 0, 0], ["Ta", "8g", 0.1008, 0.22, 0.0051], ["Ta", "8g", 0.1207, 0.6795, 0.9912], ["Nb", "2c", 0, 0.5, 0.25], ["O", "2b", 0, 0, 0.5], ["O", "8g", 0.0129, 0.7217, 0.9999], ["O", "8g", 0.0507, 0.1157, 0.0031], ["O", "8g", 0.0598, 0.4221, 0.5085], ["O", "8g", 0.1124, 0.2517, 0.5048], ["O", "8g", 0.1497, 0.6606, 0.4936], ["O", "8g", 0.177, 0.7859, 0.9957]], "relaxed_in": "r²SCAN", "starting_structure": "a guess, made by putting other elements into another crystal's structure, and relaxing or resizing it with learned potentials"}, "values": {"largest_longitudinal_e_C_per_m2": 0.1, "largest_longitudinal_d_pC_per_N": 1.0, "largest_shear_d_pC_per_N": 2.0, "size_of_hydrostatic_d_pC_per_N": 0.0, "largest_longitudinal_g_mV_m_per_N": 3.2, "largest_thickness_coupling_k2_percent": 0.0, "largest_shear_thickness_coupling_k2_percent": 0.1, "largest_clamped_film_e31f_C_per_m2": 0.16, "largest_harvesting_figure_GPa": 0.08, "e_C_per_m2": {"e14": -0.01, "e15": -0.09, "e31": -0.05, "e36": -0.09}, "d_pC_per_N": {"d14": -0.2, "d15": -1.7, "d31": -0.6, "d36": -1.5}, "elastic_constants_GPa": {"C11": 303, "C12": 95.6, "C13": 124, "C33": 377, "C44": 52.4, "C66": 107, "C16": -55.8}}, "ground_state": {"method": "r²SCAN", "program": "dft", "energy_above_hull_meV_per_atom": 0, "magnetic_order": "none"}, "notes_on_the_results": {"notes": ["The longitudinal e is largest in size along (x, y, z) = (−0.18, 0.80, 0.58), at +0.10 C/m². Of that, −0.06 comes from the electrons with the atoms held, and +0.16 from the atoms' shifts, to which the vibration at 202 cm⁻¹ (91% O, by kinetic energy) gives +0.26.", "A plate's most nearly longitudinal thickness vibration has a coupling k² of under 0.1%, however the plate is cut. A shear thickness vibration's k² is up to 0.1%, with the normal along (x, y, z) = (−0.05, 1.00, 0.00). Its motion is along (x, y, z) = (0.00, 0.00, 1.00), with an e of 0.09 C/m² in size and a stiffness at zero field of 52.4 GPa. The static permittivity along that normal is 32.1.", "In a film that its substrate holds in the plane, the transverse coefficient e₃₁,f, which is the charge on its faces for a stretch in the plane, is up to 0.16 C/m² in size, with the film's normal along (x, y, z) = (0.71, 0.40, 0.57). With that normal, e₃₁,f is +0.16 C/m² for a stretch along (x, y, z) = (0.69, −0.56, −0.46), against +0.03 for one across that. Of the +0.16, −0.04 comes from the electrons with the atoms held, and +0.20 from the atoms' shifts, to which the vibration at 202 cm⁻¹ (91% O, by kinetic energy) gives +0.34. The harvesting figure e₃₁,f²/ε is up to 0.08 GPa, with the normal along (x, y, z) = (0.76, 0.43, 0.49), where the film's relative permittivity is 34.2.", "In size, the largest longitudinal d is 1.0 pC/N, along (x, y, z) = (−0.15, 0.80, 0.58). The largest voltage coefficient g of a plate with electrodes on its faces, which is d over the free crystal's permittivity, both along its normal, is 3.2 mV m/N, along (x, y, z) = (−0.16, 0.82, 0.55). The largest shear coefficient of any cut is 2.0 pC/N in size, with the field along c, and the shear in the plane normal to the field. The crystal isn't polar, so an equal pressure on all sides gives no polarisation."]}, "run_times": {"this_property": ["r²SCAN DFPT Γ-point phonons, permittivity and Born charges with their ground state (35 atoms, 24 k-points, further k-points of its own for the field's response): 2.2 min on 16 vCPUs (AMD EPYC).", "r²SCAN single point with Berry-phase polarisation, 5 runs (35 atoms, 7×7×7 k-mesh): 40 s to 2.7 min each on 16 vCPUs (AMD EPYC), summing to 8.7 min.", "Together these used 2.9 vCPU-hours."]}}